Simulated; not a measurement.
{"formula": "CsLaMgBr6", "space_group": "P-31c", "property": "effective masses", "method": {"name": "r²SCAN+rVV10 without spin–orbit coupling or phonons, as the bare bands' conductivity masses, averaged over each edge's carriers at 300 K", "program": "The DFT code and BoltzTraP2 26.3.1"}, "notes": ["A carrier's mass is the harmonic mean over directions.", "The distance to the next band is the least at one k-point, among the states within 0.1 eV of the edge.", "A density-of-states mass gives the effective density of states at 300 K, and can lie under the conductivity mass where a band isn't parabolic.", "Values are capped at 50 mₑ. A heavier mass is only rough, and the interpolation's noise can make it far too light.", "The remaining notes are on the crystal's structure and ground state.", "The gap of a halide in r²SCAN+rVV10 is typically 25 to 35% too narrow, by our tests."], "caution": "Some of these results are doubtful; see the notes after them.", "values": {"electron_mass_mₑ": "over 50", "electron_masses_by_direction_mₑ": {"in the ab plane": "over 50", "along c": "over 50"}, "electron_density_of_states_mass_mₑ": 45, "effective_density_of_conduction_states_at_300_K_per_cm3": 7.6e+21, "conduction_bottom_at": "Γ", "distance_to_the_next_conduction_band_eV": 0.0, "hole_mass_mₑ": 6.9, "hole_masses_by_direction_mₑ": {"in the ab plane": 5.0, "along c": 26}, "hole_density_of_states_mass_mₑ": 14, "effective_density_of_valence_states_at_300_K_per_cm3": 1.3e+21, "valence_top_at": "M", "distance_to_the_next_valence_band_eV": 0.0}, "structure": {"cell": {"a": 7.308, "c": 15.62}, "sites": [["Cs", "2b", 0, 0, 0], ["La", "2c", "1/3", "2/3", 0.25], ["Mg", "2d", "2/3", "1/3", 0.25], ["Br", "12i", 0.0265, 0.3845, 0.6473]], "relaxed_in": "r²SCAN+rVV10", "starting_structure": "a calculated one from the Alexandria database"}, "ground_state": {"method": "r²SCAN+rVV10", "program": "dft", "energy_above_hull_meV_per_atom": 88, "magnetic_order": "none"}, "notes_on_the_results": {"notes": ["The conduction band comes within 0.02 eV of its bottom at M too.", "Electrons, whose edge lies at Γ: 440 mₑ in the ab plane and 3700 along c, with a harmonic mean of 620. Their band comes within 0.02 eV of that edge at M, where the gap counts as direct. Their density-of-states mass, with all bands and valleys, is 45.0 mₑ. At the edge's own wavevector, the next band lies 0.01 eV higher. Among the states within 0.1 eV of the edge, that vertical distance falls to zero.", "HSE06 puts the valence top at Γ, so the holes' masses may differ from these.", "With spin–orbit coupling the valence top is at Γ, so the holes' masses may differ from these.", "The interpolation failed our checks on a uniform k-mesh of 108 points, so these masses are from one of 726, with any finer points near the band edges."], "on_the_method": {"known_error": "We have no test on bands as narrow as its electrons' and holes', whose masses depend strongly on the functional, and whose real carriers often hop as small polarons."}}, "run_times": {"this_property": ["r²SCAN+rVV10 single point with band energies, 17 runs (18 atoms, 32 k-points): from 6 s (bands at 17 k-points) to 1.9 min (bands at 781 k-points) on 16 vCPUs, summing to 14 min.", "r²SCAN+rVV10 single point with band energies, 2 runs (18 atoms, 32 k-points, bands at 1 k-point): 17 to 24 s each on 4 vCPUs (Intel Xeon).", "BoltzTraP2, band interpolation and Boltzmann transport, 2 runs (18 atoms, 32 bands): 6 s (97 irreducible k-points) and 9 s (633 irreducible k-points) on 4 vCPUs (Intel Xeon).", "BoltzTraP2, band interpolation and Boltzmann transport (18 atoms, 32 bands, 2,251 irreducible k-points): 6.1 min on 32 vCPUs (AMD EPYC).", "Together these used 7.0 vCPU-hours."]}}